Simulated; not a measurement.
{"formula": "TiTaMoRh", "space_group": "F-43m", "property": "Bader charges", "method": {"name": "r²SCAN, with Bader's analysis of the density", "program": "our DFT code", "known_error": "In our tests on over 100 crystals, our DFT code's and VASP's mean charges of an element differed by 0.01 e in the median, and by about 0.3 e at most, in perchlorates, where our DFT code's match a calculation with all the electrons."}, "notes": ["A Bader charge is not an oxidation state: in a salt it's usually smaller, and in an alloy it also counts how the atoms share the space.", "Our own script averages the atoms' charges, and gives any maximum of the density on a bond between two like atoms of a non-metal or metalloid to those atoms.", "Electrons between the atoms, as in an electride, count as an atom's unless the density has a maximum there.", "The values leave out spin–orbit coupling."], "values": {"mean_charges_e": {"Ti": 1.37, "Ta": 0.9, "Mo": -0.68, "Rh": -1.59}, "mean_basin_volumes_Å3": {"Ti": 9.6, "Ta": 14.7, "Mo": 18.3, "Rh": 19.8}}, "structure": {"cell": {"a": 6.298}, "sites": [["Ti", "4a", 0, 0, 0], ["Ta", "4b", 0.5, 0.5, 0.5], ["Mo", "4c", 0.25, 0.25, 0.25], ["Rh", "4d", 0.75, 0.75, 0.75]], "relaxed_in": "r²SCAN", "starting_structure": "a calculated one from the Alexandria database"}, "ground_state": {"method": "r²SCAN", "program": "our DFT code", "energy_above_hull_meV_per_atom": 25, "magnetic_order": "none"}, "run_times": {"this_property": ["Our DFT code, r²SCAN single point with Bader charges (4 atoms, 15×15×15 k-mesh): 14 s on 4 vCPUs (AMD EPYC)."]}}